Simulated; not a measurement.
{"formula": "Sr2CdRuO6", "space_group": "C2/m", "property": "plasma frequency and Fermi velocity", "method": {"name": "r²SCAN", "program": "The DFT code and BoltzTraP2 26.3.1", "known_error": "In our tests on 28 metals, its plasma frequencies missed the measured ones by 13% in the median and were mostly too high, most of all in the magnets Fe and FeSn, at 1.7 and 2.6 times the measured."}, "notes": ["BoltzTraP2 interpolated the bands from 1098 irreducible k-points. The sums over the Fermi surface are at 300 K, without spin–orbit coupling. The plasma frequency is Drude's, unscreened. All electrons are taken to have one mean free path λ, which isn't calculated. Correlations that make electrons heavier are left out.", "These are the figures of the magnetic order that is given, and can change much with that order.", "The remaining notes are on the crystal's structure and ground state.", "Without a U, r²SCAN can turn an insulating oxide or halide with moments into a metal.", "r²SCAN can give a metal moments that are too large, or that the real one lacks, and can choose the wrong order."], "caution": "The crystal's structure or ground state is in some doubt; see the notes after the results.", "structure": {"cell": {"a": 9.847, "b": 5.693, "c": 5.828, "beta": 124.69}, "sites": [["Sr", "4i", 0.2472, 0, 0.7364], ["Cd", "2a", 0, 0, 0], ["Ru", "2d", 0, 0.5, 0.5], ["O", "4i", 0.2744, 0, 0.1875], ["O", "8j", 0.0505, 0.2642, 0.3238]], "relaxed_in": "r²SCAN", "starting_structure": "a calculated one from the Alexandria database"}, "values": {"plasma_frequency_eV": 0.92, "rms_fermi_velocity_1e5_m_per_s": 0.87, "resistivity_times_mean_free_path_1e-16_ohm_m2": 56.0, "lowest_plasma_frequency_eV": 0.84, "highest_plasma_frequency_eV": 1.02, "resistivity_times_mean_free_path_along_best_axis_1e-16_ohm_m2": 46.5, "resistivity_times_mean_free_path_along_worst_axis_1e-16_ohm_m2": 66.3, "spin_polarisation_of_current_percent": 100}, "ground_state": {"method": "r²SCAN", "program": "dft", "energy_above_hull_meV_per_atom": 21, "magnetic_order": "ferromagnetic"}, "notes_on_the_results": {"notes": ["The plasma frequency is 1.02 eV along b, 0.88 at 9° from c and 0.84 at 9° from the normal to the bc plane, with a root mean square of 0.92.", "The resistivity times λ is 46.5 × 10⁻¹⁶ Ω m² along b, 59.0 at 3° from c and 66.3 at 3° from the normal to the bc plane, with a harmonic mean of 56.0.", "The mean plasma frequency is 0.92 eV for the majority spin and 0.00 eV for the minority spin, which add in squares. In these sums the two spins have 0.58 and 0.00 states per eV and atom. With one relaxation time, the current's spin polarisation is 100%, in favour of the majority spin.", "The remaining notes are on the crystal's structure and ground state.", "The ground state leaves out spin–orbit coupling, which is strong on Ru, and can change or remove the moments, and with them the order and any gap."]}, "run_times": {"this_property": ["r²SCAN single point with band energies, 5 runs (10 atoms, 784 k-points, spin-polarised): from 31 s (bands at 320 k-points) to 60 s (bands at 1,098 k-points) on 16 vCPUs (Intel Xeon), summing to 3.2 min.", "BoltzTraP2, band interpolation and Boltzmann transport, 3 runs (10 atoms, 3 bands): from 2 s (150 irreducible k-points) to 7 s (1,098 irreducible k-points) on 4 vCPUs (AMD EPYC), summing to 12 s.", "Together these used 53 vCPU-minutes."]}}